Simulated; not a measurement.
{"formula": "MnS2", "space_group": "P2_1/c", "property": "band gap", "method": {"name": "HSE06, without phonons or spin–orbit coupling, but for the values that name the coupling", "program": "dft", "known_error": "In our tests on eight compounds of Cr, Fe, Co or Ni without moments, HSE06's gap was always wider than the measured one, by 0.5 to 2.3 eV, about as much as it lay above plain r²SCAN's."}, "values": {"band_gap_eV": 1.66, "gap_type": "direct", "valence_top_at": "Γ", "conduction_bottom_at": "Γ", "least_direct_gap_eV": 1.66, "band_gap_with_spin_orbit_eV": 1.66}, "measured": ["Measured on MnS2 (Pa-3): band gap 2.0 eV (approximate value quoted from Zhou et al.)."], "structure": {"cell": {"a": 5.602, "b": 5.53, "c": 5.636, "beta": 111.47}, "sites": [["Mn", "4e", 0.2245, 0.0019, 0.2132], ["S", "4e", 0.1539, 0.133, 0.8286], ["S", "4e", 0.3487, 0.6253, 0.1329]], "relaxed_in": "r²SCAN", "starting_structure": "a calculated one from the Open Quantum Materials Database"}, "ground_state": {"method": "r²SCAN", "program": "dft", "energy_above_hull_meV_per_atom": 237, "band_gap_eV": 0.86, "magnetic_order": "none"}, "notes_on_the_results": {"notes": ["Spin–orbit coupling doesn't change the gap in r²SCAN on this structure, and so is taken not to change HSE06's.", "The remaining notes are on the crystal's structure and ground state.", "The crystal lies 237 meV per atom above another structure of this formula, one built by analogy with a form of VS₂, in space group P-3m1.", "Another structure of this formula, one from the Materials Project in space group Pa-3, lies 173 meV per atom below the crystal."]}, "run_times": {"this_property": ["HSE06 single point with band energies (12 atoms, 96 k-points, bands at 7 k-points): 22 s on 16 vCPUs (Intel Xeon).", "r²SCAN+SOC single point with band energies (12 atoms, 96 k-points, with a search for the band edges over many further k-points): 14 s on 16 vCPUs (Intel Xeon).", "Together these used 9.6 vCPU-minutes.", "Of these, the runs added for a study of the band edges with spin–orbit coupling (methods run: r²SCAN+SOC) used 3.7 vCPU-minutes.", "A calculation may also rest on runs that weren't added for it."]}}